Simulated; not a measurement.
{"material": "amorphous SiO₂/largely crystalline HfO₂ with an oxide layer of 50% Mo and 50% Zr", "family": "dipole layers between amorphous silica and largely crystalline hafnia", "design": {"dopant": "Zr", "codopant": "Mo", "share": 50}, "added_cations_1e14_per_cm2": {"Mo": 3.63, "Zr": 3.63}, "method": "Learned potentials made this structure. NEP89 quenched the two films, and PET-MAD relaxed them, and then, with every mass set to 25 u, melted the middle of the stack at 5000 K, held it at 3200 K for 4.5 ps, cooled it to 1400 K in 9 ps and then to 100 K, and relaxed it. r²SCAN at 500 eV (PAW, Γ point, dipole correction) then relaxed it for up to 12 steps, towards 0.12 eV/Å. Atoms tagged 0 stayed where the potentials put them, and those tagged 2 moved as one body. The undoped stacks' and crystalline oxides' values were calculated beforehand in the DFT code, with the same PAW files. A threshold shift is the vacuum step of a blank, which is the same stack with a layer of HfO₂, less this stack's.", "check_against_measurements": "This method missed its check: for six elements, differences between mean shifts were 0.32 V off, where 0.25 was allowed and predicting no change gives 0.44. That supports a large change's direction, and not its size. The other quantities are unchecked. No measured shift was compared for Mo. No measured shift was compared for Zr.", "limits": "There is no silicon channel, gate metal or fixed charge, and the layer was put at the interface by hand. The potentials have no explicit long-range electrostatics. PET-MAD's energies favour large dipoles more than r²SCAN's do, so it probably exaggerates differences between layers. The slab's free faces can set its gap. The melt's height is fixed by an assumed volume for each oxide, which the added thickness mostly repeats.", "note": "This is one small glass. Its step scatters from glass to glass by 0.6 to 1.2 V, depending on the layer, so only the mean of many is a prediction. A state's shares are as the DFT code divides it among the atoms, and another division would give other shares.", "zero_of_the_shifts": "The blank only adds HfO₂ to HfO₂, which should shift nothing, yet its vacuum step lies 0.26 ± 0.05 V from that of the stack with no layer, for an unknown cause. So the zero of these shifts is unsure by about that much, and those from the blank were mostly more negative than the measured ones. This layer's mean shift is negative from the blank and positive from the stack with no layer, so the calculation doesn't show which way it moves a threshold.", "threshold_shift_of_all_cells_V": {"mean": -0.153, "standard_error": 0.071, "cells": 123, "mean_from_the_stack_with_no_layer": 0.115}, "r2SCAN": {"vacuum_step_hafnia_less_silica_eV": -1.432, "slab_gap_eV": 2.327, "highest_filled_state_shares": {"Si": 0.0, "O": 0.94, "Hf": 0.04, "Zr": 0.01, "Mo": 0.01}, "lowest_empty_state_shares": {"Si": 0.0, "O": 0.36, "Hf": 0.04, "Zr": 0.0, "Mo": 0.6}, "threshold_shift_V": -0.543, "largest_force_left_eV_per_angstrom": 0.102, "dopants": {"Mo": {"effective_coordination_number": 4.58, "oxygen_bond_angstrom": 1.826, "share_of_its_oxygens_on_Si": 0.06, "share_of_its_oxygens_on_Hf": 0.59}, "Zr": {"effective_coordination_number": 5.41, "oxygen_bond_angstrom": 2.075, "share_of_its_oxygens_on_Si": 0.11, "share_of_its_oxygens_on_Hf": 0.72}}, "Si_O_Si_bridges": 46, "oxygens_on_one_Si": 4, "O_O_bonds": 0}, "structure_from_the_learned_potentials": {"cell_angstrom": [10.5, 10.5, 30.0], "elements": "Si Si O O O Si O Si Si O O Si O O Si O O O O O O Si O O Si Si Si Si O O O Si O O O O Si O Si O O O O O Si O O O Si O O Si O Si O O Si O O O Si O Si O O O O O Si O Si O O O O Hf O Hf O Hf O O Hf O Hf Hf O O Hf O O O Hf O Hf O Hf O O O Hf O Hf O Hf Hf O Hf O O O O O O O O O O O O Hf O O O O Hf Hf O O Hf O O O Hf Hf Hf O Hf O O Hf O O O Zr O O O O Mo O O O O O Zr Mo O O O O O O O Mo O Zr Zr Mo O O O", "tags": "0110110001000111101101101011110110011101111111001001001110100000110001002121111122221222211212122111112211122121112121212212121212222122211122111111111111111111111111111111", "positions_angstrom": [[5.265, 9.789, 6.21], [7.53, 5.788, 9.215], [7.799, 3.287, 13.152], [4.364, 3.748, 6.615], [8.652, 5.435, 10.338], [1.927, 5.676, 12.041], [2.082, 4.79, 7.266], [4.171, 7.804, 8.224], [0.012, 1.104, 6.937], [3.534, 9.564, 11.899], [4.382, 6.175, 7.943], [0.307, 8.926, 5.946], [2.952, 1.602, 7.42], [9.389, 10.064, 11.644], [9.278, 8.471, 11.377], [7.386, 0.465, 15.167], [6.702, 5.51, 12.315], [5.263, 8.869, 7.588], [9.841, 3.402, 11.272], [10.424, 7.806, 12.324], [6.665, 4.502, 8.736], [3.913, 8.093, 11.368], [1.79, 2.93, 9.163], [0.81, 10.486, 6.049], [10.308, 0.185, 12.836], [8.231, 9.89, 6.183], [0.632, 7.47, 13.762], [6.625, 6.97, 11.626], [2.634, 4.25, 12.218], [1.313, 0.336, 12.26], [0.596, 0.721, 8.435], [6.586, 3.898, 12.314], [9.809, 1.658, 13.201], [3.448, 6.298, 5.574], [4.139, 8.991, 5.284], [7.889, 7.893, 11.95], [2.739, 0.412, 11.534], [6.752, 3.133, 10.868], [2.056, 1.378, 8.753], [2.891, 6.895, 11.662], [9.393, 8.209, 9.778], [8.91, 5.046, 17.412], [6.52, 6.78, 10.006], [5.132, 3.524, 12.904], [10.083, 4.694, 10.315], [3.514, 1.768, 11.939], [1.498, 8.148, 5.155], [10.365, 4.466, 8.742], [9.355, 3.109, 12.784], [6.758, 9.815, 5.524], [2.825, 8.132, 7.365], [5.771, 3.479, 9.624], [8.307, 6.558, 8.035], [2.994, 7.885, 5.758], [4.044, 8.147, 9.764], [2.691, 0.476, 9.905], [3.889, 3.33, 11.868], [8.932, 0.849, 6.574], [6.535, 5.769, 16.102], [9.318, 9.075, 5.256], [3.603, 5.219, 6.835], [0.397, 2.699, 6.827], [4.455, 2.186, 7.222], [5.073, 0.924, 6.385], [4.402, 3.909, 10.406], [0.808, 5.556, 10.881], [5.297, 2.321, 8.621], [10.45, 8.149, 7.364], [1.056, 3.74, 7.935], [5.301, 7.736, 12.108], [9.045, 8.014, 8.194], [8.076, 9.159, 7.616], [2.127, 5.674, 24.786], [2.173, 9.788, 21.165], [9.123, 5.674, 24.782], [5.876, 8.449, 19.672], [6.199, 8.13, 17.763], [3.846, 5.986, 20.694], [4.335, 9.543, 16.061], [7.5, 0.944, 20.806], [9.116, 2.864, 24.842], [2.122, 0.423, 24.792], [0.374, 1.715, 24.42], [0.378, 0.462, 22.836], [0.119, 6.412, 17.458], [9.13, 9.553, 23.322], [9.128, 0.425, 24.793], [0.373, 3.188, 23.033], [3.875, 6.964, 24.418], [7.252, 2.59, 19.417], [7.355, 10.06, 19.361], [5.625, 8.114, 24.845], [7.338, 5.807, 20.726], [5.62, 0.423, 24.778], [2.096, 8.506, 19.493], [7.383, 0.456, 22.836], [2.126, 4.301, 23.314], [9.141, 4.97, 21.106], [3.923, 4.495, 19.301], [5.633, 6.941, 21.052], [3.742, 0.76, 17.205], [5.447, 9.8, 21.162], [9.12, 4.299, 23.316], [7.361, 5.71, 22.836], [0.499, 5.753, 20.699], [3.832, 0.637, 20.706], [0.912, 4.945, 18.865], [5.618, 4.303, 23.318], [2.127, 2.866, 24.842], [2.097, 7.055, 20.935], [2.125, 8.116, 24.844], [4.14, 2.022, 19.066], [3.522, 10.083, 18.928], [6.674, 5.051, 18.926], [7.38, 8.434, 23.033], [9.168, 1.902, 21.115], [5.62, 5.672, 24.796], [9.246, 9.837, 21.105], [3.863, 0.454, 22.83], [0.045, 7.358, 19.46], [5.626, 9.545, 23.315], [5.618, 2.864, 24.842], [1.119, 5.088, 16.199], [3.876, 8.43, 23.025], [2.146, 2.943, 14.59], [3.87, 1.714, 24.412], [2.152, 3.25, 19.227], [3.872, 3.178, 23.017], [5.686, 4.416, 21.125], [7.374, 6.963, 24.42], [0.378, 8.434, 23.023], [0.38, 5.711, 22.831], [7.368, 3.184, 23.023], [0.302, 0.846, 20.767], [0.378, 6.967, 24.414], [2.127, 9.552, 23.316], [3.879, 5.707, 22.834], [2.638, 8.462, 15.84], [7.796, 7.558, 19.93], [5.948, 0.687, 17.516], [7.371, 1.717, 24.414], [9.13, 8.114, 24.845], [3.938, 7.574, 19.362], [9.123, 7.787, 17.344], [0.464, 0.972, 17.423], [0.348, 2.12, 19.07], [2.182, 1.87, 20.773], [0.508, 10.01, 19.116], [10.352, 2.444, 16.1], [6.422, 1.572, 16.079], [7.266, 8.288, 14.888], [5.7, 3.334, 17.577], [10.079, 4.126, 13.834], [1.683, 7.731, 17.506], [1.285, 5.994, 13.486], [8.913, 9.007, 15.59], [5.579, 3.236, 19.532], [9.268, 10.325, 17.208], [2.31, 2.246, 17.433], [7.576, 3.114, 16.051], [10.262, 7.362, 15.149], [5.559, 1.868, 20.982], [10.089, 9.874, 14.208], [2.097, 4.51, 21.155], [0.756, 3.676, 15.181], [1.873, 8.456, 14.052], [5.654, 7.882, 15.956], [9.085, 9.0, 19.02], [7.219, 4.588, 17.132], [3.922, 7.009, 15.623], [1.966, 10.358, 16.604], [4.777, 1.716, 15.458]]}, "structure_after_r2SCAN": {"cell_angstrom": [10.5, 10.5, 30.0], "elements": "Si Si O O O Si O Si Si O O Si O O Si O O O O O O Si O O Si Si Si Si O O O Si O O O O Si O Si O O O O O Si O O O Si O O Si O Si O O Si O O O Si O Si O O O O O Si O Si O O O O Hf O Hf O Hf O O Hf O Hf Hf O O Hf O O O Hf O Hf O Hf O O O Hf O Hf O Hf Hf O Hf O O O O O O O O O O O O Hf O O O O Hf Hf O O Hf O O O Hf Hf Hf O Hf O O Hf O O O Zr O O O O Mo O O O O O Zr Mo O O O O O O O Mo O Zr Zr Mo O O O", "tags": "0110110001000111101101101011110110011101111111001001001110100000110001002121111122221222211212122111112211122121112121212212121212222122211122111111111111111111111111111111", "positions_angstrom": [[5.265, 9.789, 6.21], [7.522, 5.792, 9.209], [7.813, 3.361, 13.165], [4.364, 3.748, 6.615], [8.632, 5.426, 10.334], [1.893, 5.759, 12.041], [2.082, 4.79, 7.266], [4.171, 7.804, 8.224], [0.012, 1.104, 6.937], [3.564, 9.631, 11.895], [4.382, 6.175, 7.943], [0.307, 8.926, 5.946], [2.952, 1.602, 7.42], [9.379, 10.079, 11.668], [9.283, 8.484, 11.398], [7.619, 0.627, 15.408], [6.693, 5.538, 12.281], [5.263, 8.869, 7.588], [9.847, 3.411, 11.282], [10.418, 7.857, 12.399], [6.665, 4.502, 8.736], [3.893, 8.149, 11.356], [1.789, 2.929, 9.162], [0.81, 10.486, 6.049], [10.316, 0.227, 12.832], [8.231, 9.89, 6.183], [0.719, 7.586, 13.812], [6.609, 6.996, 11.597], [2.642, 4.351, 12.18], [1.307, 0.395, 12.229], [0.596, 0.721, 8.435], [6.588, 3.927, 12.31], [9.778, 1.682, 13.213], [3.448, 6.298, 5.574], [4.139, 8.991, 5.284], [7.877, 7.908, 11.942], [2.745, 0.467, 11.528], [6.741, 3.131, 10.878], [2.056, 1.378, 8.753], [2.804, 7.006, 11.623], [9.395, 8.21, 9.792], [9.132, 5.21, 17.534], [6.514, 6.803, 9.979], [5.124, 3.576, 12.895], [10.067, 4.698, 10.317], [3.483, 1.843, 11.932], [1.498, 8.148, 5.155], [10.365, 4.466, 8.742], [9.37, 3.149, 12.807], [6.758, 9.815, 5.524], [2.825, 8.132, 7.365], [5.772, 3.48, 9.624], [8.307, 6.558, 8.035], [2.994, 7.885, 5.758], [4.038, 8.188, 9.754], [2.707, 0.495, 9.903], [3.882, 3.4, 11.858], [8.932, 0.849, 6.574], [6.708, 5.906, 16.256], [9.318, 9.075, 5.256], [3.603, 5.219, 6.835], [0.397, 2.699, 6.827], [4.455, 2.186, 7.222], [5.073, 0.924, 6.385], [4.407, 3.945, 10.388], [0.741, 5.607, 10.92], [5.297, 2.321, 8.621], [10.45, 8.149, 7.364], [1.056, 3.74, 7.935], [5.272, 7.738, 12.085], [9.045, 8.014, 8.194], [8.076, 9.159, 7.616], [2.396, 5.771, 24.9], [2.44, 9.887, 21.282], [9.392, 5.77, 24.897], [6.156, 8.555, 19.782], [6.363, 8.266, 17.856], [4.116, 6.105, 20.811], [4.484, 9.644, 16.132], [7.76, 1.04, 20.924], [9.385, 2.961, 24.956], [2.39, 0.52, 24.906], [0.643, 1.812, 24.534], [0.647, 0.558, 22.951], [0.354, 6.542, 17.562], [9.398, 9.65, 23.437], [9.396, 0.522, 24.908], [0.642, 3.285, 23.148], [4.144, 7.06, 24.533], [7.506, 2.658, 19.519], [7.627, 10.162, 19.474], [5.893, 8.21, 24.96], [7.607, 5.914, 20.837], [5.889, 0.52, 24.893], [2.348, 8.612, 19.597], [7.651, 0.553, 22.95], [2.394, 4.398, 23.429], [9.411, 5.092, 21.219], [4.204, 4.614, 19.418], [5.909, 7.046, 21.167], [3.943, 0.84, 17.287], [5.714, 9.915, 21.264], [9.389, 4.396, 23.431], [7.63, 5.807, 22.95], [0.767, 5.873, 20.803], [4.082, 0.736, 20.82], [1.201, 5.088, 18.963], [5.887, 4.4, 23.433], [2.396, 2.962, 24.957], [2.358, 7.163, 21.052], [2.394, 8.212, 24.959], [4.397, 2.158, 19.209], [3.733, 10.212, 19.034], [6.92, 5.111, 19.063], [7.648, 8.531, 23.148], [9.423, 1.996, 21.241], [5.889, 5.768, 24.911], [9.511, 9.939, 21.225], [4.132, 0.551, 22.945], [0.309, 7.491, 19.583], [5.894, 9.642, 23.43], [5.886, 2.96, 24.957], [1.229, 5.226, 16.235], [4.145, 8.527, 23.14], [2.32, 3.18, 14.607], [4.139, 1.811, 24.526], [2.418, 3.374, 19.352], [4.141, 3.275, 23.132], [5.962, 4.516, 21.253], [7.643, 7.06, 24.535], [0.647, 8.531, 23.138], [0.648, 5.808, 22.946], [7.636, 3.28, 23.138], [0.574, 0.965, 20.884], [0.646, 7.064, 24.528], [2.395, 9.648, 23.431], [4.148, 5.804, 22.949], [2.772, 8.58, 15.862], [8.06, 7.644, 20.0], [6.103, 0.772, 17.686], [7.639, 1.814, 24.529], [9.399, 8.21, 24.96], [4.197, 7.701, 19.506], [9.369, 7.932, 17.467], [0.694, 1.138, 17.534], [0.597, 2.27, 19.203], [2.446, 1.98, 20.901], [0.776, 10.152, 19.229], [10.61, 2.571, 16.141], [6.628, 1.727, 16.303], [7.442, 8.444, 15.03], [5.993, 3.409, 17.696], [10.144, 4.158, 13.827], [1.927, 7.859, 17.589], [1.32, 6.074, 13.524], [9.094, 9.156, 15.721], [5.843, 3.319, 19.688], [9.523, 10.471, 17.335], [2.556, 2.344, 17.57], [7.806, 3.276, 16.138], [10.445, 7.506, 15.259], [5.814, 1.992, 21.127], [10.189, 9.925, 14.221], [2.351, 4.614, 21.262], [0.886, 3.843, 15.167], [2.003, 8.533, 14.055], [5.807, 7.983, 16.054], [9.365, 9.127, 19.14], [7.451, 4.715, 17.246], [4.063, 7.136, 15.663], [2.142, 10.493, 16.66], [5.01, 1.849, 15.62]]}, "run_times": ["melt and quench of 2 cells with the learned potential PET-MAD, 64 runs (172 atoms): 2,144 to 6,633 s each on 4 vCPUs (AMD EPYC, Intel Xeon).", "r²SCAN relaxation, 127 runs (172 atoms): 118 to 975 s each on 16 vCPUs (AMD EPYC, Intel Xeon).", "HSE06 single point, 4 runs (172 atoms): 532 to 841 s each on 16 vCPUs (AMD EPYC)."]}